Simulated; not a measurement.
{"formula": "K3PdH5", "space_group": "P4/mbm", "property": "Seebeck coefficient against doping and temperature", "of": {"carriers": "electrons"}, "method": {"name": "Boltzmann equation at a constant relaxation time, on r²SCAN's bands with spin–orbit coupling", "program": "The DFT code and BoltzTraP2 26.3.1", "known_error": "In our only tests with gaps over 1 eV in r²SCAN, on three oxides and TiCoSb, whose gaps reach 2.2 eV, it fell short of all 14 measured coefficients, typically by a third."}, "notes": ["BoltzTraP2 interpolated the bands from 43 k-points that symmetry leaves distinct, and misses further points near the edges by about 3 meV.", "Each mass is that of one parabolic band with as many electrons and the same conductivity or Seebeck coefficient.", "The values without an axis are for grains of all orientations side by side.", "While one sign of carrier conducts, the coefficient depends on how the relaxation time changes with energy, and not on its length. The second set of values has scattering in proportion to the density of states, which in doped crystals missed measurements by more, nearly always falling short, and sometimes had the wrong sign.", "The highest power factor is sought among the dopings of 10¹⁷ to 10²¹ per cm³ that give the coefficient the carriers' own sign, and leave the Fermi level within 0.5 eV of the gap.", "Doping only moves the Fermi level in the static crystal's bands, which is crude at 10²¹ per cm³. Phonon drag and polarons are left out, and whether the crystal can be so doped or so heated isn't calculated.", "The remaining notes are on the crystal's structure and ground state.", "The gap in r²SCAN is typically 20 to 30% too narrow, by our tests."], "structure": {"cell": {"a": 7.347, "c": 5.788}, "sites": [["K", "2a", 0, 0, 0], ["K", "4h", 0.1833, 0.6833, 0.5], ["Pd", "2d", 0, 0.5, 0], ["H", "2b", 0, 0, 0.5], ["H", "8k", 0.3869, 0.8869, 0.1987]], "relaxed_in": "r²SCAN", "starting_structure": "a measured one, of the deuterated compound, from the Crystallography Open Database"}, "values": {"net_doping_per_cm3": [1e+18, 1e+19, 1e+20, 1e+21], "seebeck_coefficient_microvolt_per_K": {"300 K": [-557, -361, -183, -59], "600 K": [-665, -467, -274, -112], "900 K": [-724, -526, -330, -149]}, "seebeck_coefficient_with_scattering_by_density_of_states_microvolt_per_K": {"300 K": [-466, -274, -115, -7], "600 K": [-581, -384, -195, -39], "900 K": [-644, -446, -252, -77]}, "seebeck_coefficient_by_axis_microvolt_per_K": {"a": {"300 K": [-556, -360, -182, -51], "600 K": [-660, -462, -269, -105], "900 K": [-719, -521, -325, -145]}, "c": {"300 K": [-558, -362, -184, -68], "600 K": [-671, -473, -281, -120], "900 K": [-729, -531, -335, -153]}}, "conductivity_over_relaxation_time_1e18_per_ohm_m_s": {"300 K": [0.024, 0.24, 2.3, 18], "600 K": [0.02, 0.2, 1.9, 15], "900 K": [0.016, 0.15, 1.5, 12]}, "conductivity_over_relaxation_time_by_axis_1e18_per_ohm_m_s": {"a": {"300 K": [0.02, 0.2, 1.9, 14], "600 K": [0.016, 0.16, 1.5, 12], "900 K": [0.012, 0.12, 1.2, 9.5]}, "c": {"300 K": [0.032, 0.32, 3.1, 26], "600 K": [0.028, 0.28, 2.7, 22], "900 K": [0.022, 0.22, 2.2, 18]}}, "fermi_level_above_the_conduction_band_bottom_eV": {"300 K": [-0.1, -0.03, 0.04, 0.18], "600 K": [-0.26, -0.14, -0.02, 0.15], "900 K": [-0.46, -0.28, -0.1, 0.11]}, "conductivity_mass_in_electron_masses": {"300 K": [1.2, 1.2, 1.2, 1.6], "600 K": [1.4, 1.4, 1.5, 1.8], "900 K": [1.8, 1.8, 1.9, 2.3]}, "seebeck_mass_in_electron_masses": {"300 K": [1.6, 1.7, 1.8, 2.0], "600 K": [1.9, 1.9, 1.9, 2.1], "900 K": [2.0, 2.0, 2.0, 2.0]}, "highest_power_factor_over_relaxation_time_1e10_W_per_m_K2_s": {"300 K": 8.4, "600 K": 21, "900 K": 28}, "doping_at_that_power_factor_per_cm3": {"300 K": 2e+20, "600 K": 5e+20, "900 K": 7e+20}, "seebeck_coefficient_at_that_power_factor_microvolt_per_K": {"300 K": -128, "600 K": -152, "900 K": -174}, "gap_of_these_bands_eV": 3.32}, "ground_state": {"method": "r²SCAN", "program": "dft", "energy_above_hull_meV_per_atom": 0, "magnetic_order": "none"}, "notes_on_the_results": {"notes": ["The bands have a gap of 3.32 eV, against a gap of 3.33 eV without spin–orbit coupling.", "Within 0.3 eV of their bottom, the conduction bands have minima at Z (one valley), at Z (one valley, 0.03 eV higher) and at a point near k = (0.29, 0.27, 0) (4 valleys, 0.26 eV higher). Here k is in the reciprocal axes of the conventional cell. Valleys with a barrier of under 15 meV between them count as one."]}, "run_times": {"this_property": ["r²SCAN+SOC single point with band energies, 2 runs (18 atoms, 36 k-points): 13 s (bands at 43 k-points) and 14 s (bands at 24 k-points) on 16 vCPUs (AMD EPYC).", "BoltzTraP2, band interpolation and Boltzmann transport (18 atoms, 12 bands, 43 irreducible k-points): 5 s on 4 vCPUs (AMD EPYC).", "BoltzTraP2, band interpolation and search for valleys (18 atoms, 12 bands, 43 irreducible k-points): 2 s on 4 vCPUs (AMD EPYC).", "Together these used 7.7 vCPU-minutes."]}}